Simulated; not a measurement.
{"material": "amorphous Ge₃₈As₂₃Te₃₉", "family": "selector and phase-change alloys", "design": {"base": "As", "second": "Ge", "second_percent": 38, "third": "Te", "third_percent": 39, "fourth": null, "fourth_percent": 0}, "nominal_atomic_percent": {"As": 23.0, "Ge": 38.0, "Te": 39.0}, "method": "One cell of this glass, which learned potentials quenched from the melt and DFT then relaxed. One cell's values scatter about the glass's. The melts were cooled under a load, which was chosen to bring six trial glasses near their measured densities. So fast a quench leaves more disorder than a real glass has, and the composition may really crystallise or unmix. VASP then calculated the cells in r²SCAN+rVV10 at one k-point, without spin. A cell counts as relaxed if no force is over 0.15 eV/Å. A learned potential proposes how the ions follow a strain or a field, and directions in which it slides are pinned. That can leave one cell's modulus a fifth too high. The moduli are Voigt's averages, an upper bound. Neighbours are counted within 0.4 Å of the sum of their covalent radii but not across four-membered rings, and their means are over the atoms. The mean bond length averages each kind of bond's median. The formation energy is from the elements' crystals and molecules, whose runs had their own cutoff and k-meshes, with no correction. The electrons' responses are plain r²SCAN's. The spectrum is of independent electrons on a finer mesh, with the empty bands raised by HSE06's shift. Tauc's line is fitted where α is 100,000 to 400,000 per cm. The index is at 1550 nm, from that spectrum alone. The index leaves out the defects' absorption, below the Tauc gap or under 0.25 eV in r²SCAN. A nearly gapless cell's index can be a fifth from the others'.", "check_against_measurements": {"summary": "Against measurements on chalcogenide films and glasses, this method's mean error, and its root-mean-square error in a change, were: density 3% low and 4% (32 cases, and 1 with no value); Young's modulus 14% low and 20% (32 cases); index 7% high and 11% (18 cases); dielectric constant κ 4% high and 24% (8 cases, and 2 with no value); Tauc gap 22% low and 29% (27 cases). Over amorphous materials of all sorts, they were 1% high and 2% for 50 bond lengths, and 1% high and 13% for 53 coordination numbers. Between like materials the Tauc gap did no better than predicting no change. There were too few cases to judge dielectric constant κ. No formation energy or thermal conductivity was compared.", "properties": {"density": {"bar": "met", "least_change_taken_as_resolved": "10%"}, "Young's modulus": {"bar": "missed, with an error in a change of 20%, against a bar of 13% and 44% for predicting no change", "least_change_taken_as_resolved": "22%"}, "refractive index": {"bar": "missed, with an error in a change of 11%, against a bar of 3.5% and 22% for predicting no change", "least_change_taken_as_resolved": "13%"}, "mean bond length": {"bar": "missed, with an error in a change of 2.7% among films, against a bar of 2% and 22% for predicting no change", "least_change_taken_as_resolved": "4%"}, "mean coordination number": {"bar": "missed, with an error in a change of 13% (15% among films), against a bar of 10% and 69% for predicting no change", "least_change_taken_as_resolved": "17%"}}, "failed": {"Tauc gap, between like materials": "an error in a change of 29%, against a bar of 9% and 24% for predicting no change"}}, "atoms_in_the_cell": {"As": 24, "Ge": 39, "Te": 40}, "density_g_per_cm3": 5.363, "youngs_modulus_gpa": 24.579, "mean_coordination": 3.049, "mean_bond_length_angstrom": 2.623, "formation_energy_ev_per_atom": 0.089, "bulk_modulus_gpa": 22.131, "shear_modulus_gpa": 9.346, "failures": [], "structure_from_the_learned_potential": {"cubic_cell_side_angstrom": 14.369, "positions_angstrom": {"As": [[7.329, 7.357, 2.769], [4.037, 7.486, 4.751], [5.813, 0.198, 12.933], [0.637, 9.458, 13.248], [3.871, 4.884, 13.365], [8.339, 3.783, 4.824], [3.774, 9.591, 2.202], [14.313, 8.162, 0.843], [2.127, 4.094, 6.261], [14.103, 0.055, 9.027], [5.798, 4.728, 6.996], [9.704, 1.456, 13.107], [5.183, 6.057, 2.99], [1.916, 4.018, 12.152], [7.647, 4.279, 12.323], [3.455, 1.965, 6.343], [1.784, 1.353, 9.064], [6.595, 0.007, 10.614], [2.375, 1.641, 11.472], [9.412, 4.67, 1.129], [1.733, 7.195, 3.911], [5.648, 11.039, 8.996], [8.164, 6.777, 0.431], [9.782, 13.422, 13.434]], "Ge": [[10.472, 7.694, 0.438], [0.941, 2.163, 1.638], [12.774, 5.594, 4.704], [7.352, 0.23, 4.868], [0.821, 4.836, 4.086], [3.409, 6.9, 9.077], [2.244, 10.924, 3.64], [3.748, 6.007, 6.733], [5.908, 4.327, 4.599], [0.223, 12.223, 10.214], [0.848, 3.584, 8.372], [3.983, 10.403, 10.768], [8.936, 5.622, 3.361], [1.283, 11.9, 13.844], [11.249, 7.577, 12.439], [7.425, 12.947, 13.829], [0.531, 8.546, 5.564], [8.87, 10.507, 4.786], [2.402, 4.778, 9.866], [1.717, 0.46, 5.353], [4.913, 9.15, 12.811], [12.677, 3.909, 8.318], [10.949, 3.948, 5.425], [12.306, 8.753, 9.36], [7.355, 2.065, 13.476], [8.764, 1.151, 10.87], [7.601, 12.082, 10.23], [5.479, 12.956, 5.511], [8.235, 1.936, 3.205], [10.166, 13.194, 1.647], [6.213, 9.021, 7.22], [11.084, 7.927, 6.96], [10.28, 11.856, 10.666], [2.297, 7.678, 1.478], [0.157, 5.161, 13.794], [5.446, 4.884, 11.498], [13.214, 9.874, 2.253], [0.5, 0.886, 12.894], [8.404, 13.467, 7.87]], "Te": [[0.245, 12.072, 2.163], [2.046, 9.116, 9.404], [7.458, 1.518, 7.15], [9.559, 13.11, 5.406], [10.582, 1.485, 2.36], [4.386, 13.095, 7.931], [4.591, 2.14, 3.976], [6.112, 10.482, 4.846], [12.432, 3.137, 10.827], [2.351, 0.386, 0.39], [2.847, 12.709, 11.299], [9.776, 8.255, 10.426], [14.198, 1.56, 3.896], [11.981, 1.948, 6.744], [10.751, 7.415, 4.224], [6.585, 3.001, 1.4], [11.983, 11.256, 8.49], [7.554, 6.595, 6.503], [10.822, 10.208, 1.25], [2.521, 7.144, 12.877], [13.314, 2.536, 14.288], [7.487, 12.697, 2.038], [10.337, 5.399, 7.655], [3.436, 13.326, 3.765], [11.935, 5.661, 1.284], [13.916, 6.637, 7.04], [7.329, 10.637, 12.605], [4.559, 3.242, 9.684], [13.089, 5.826, 11.435], [0.122, 13.263, 6.713], [13.286, 13.224, 12.45], [5.769, 7.175, 10.208], [10.512, 14.314, 9.422], [2.189, 4.44, 1.792], [3.922, 11.154, 0.144], [8.827, 9.77, 7.416], [12.839, 10.009, 4.874], [8.41, 3.54, 9.943], [2.33, 10.237, 6.304], [12.687, 9.753, 12.056]]}}, "structure_relaxed_by_dft": {"cubic_cell_side_angstrom": 14.445, "positions_angstrom": {"As": [[7.157, 7.611, 2.877], [3.956, 7.563, 4.799], [5.898, 0.341, 12.923], [0.564, 9.417, 13.324], [3.756, 4.748, 13.382], [8.546, 3.899, 4.688], [3.602, 9.667, 2.432], [14.253, 8.228, 0.893], [2.344, 4.047, 6.218], [14.199, 0.154, 9.133], [5.93, 4.776, 7.003], [9.863, 1.534, 13.015], [5.093, 6.192, 3.015], [1.77, 3.986, 12.076], [7.711, 4.389, 12.36], [3.672, 1.943, 6.314], [1.926, 1.254, 9.022], [6.662, 14.429, 10.616], [2.548, 1.699, 11.405], [9.033, 5.011, 0.913], [1.648, 7.135, 4.005], [5.663, 11.057, 9.138], [7.982, 7.231, 0.483], [9.868, 13.581, 13.361]], "Ge": [[10.46, 7.832, 0.703], [1.055, 2.089, 1.67], [12.653, 5.727, 4.053], [7.266, 0.396, 4.831], [0.727, 4.729, 4.228], [3.391, 6.86, 9.082], [2.145, 11.145, 3.765], [3.861, 6.024, 6.75], [6.047, 4.431, 4.575], [0.188, 12.323, 10.225], [0.993, 3.481, 8.253], [3.973, 10.232, 10.855], [8.823, 5.838, 3.269], [1.302, 11.779, 13.903], [11.167, 7.534, 12.72], [7.489, 13.151, 13.855], [0.468, 8.563, 5.643], [8.904, 10.593, 4.84], [2.454, 4.691, 9.83], [1.806, 0.496, 5.363], [4.864, 8.864, 12.824], [12.908, 3.738, 8.366], [11.092, 4.079, 5.306], [12.521, 8.754, 9.822], [7.507, 2.153, 13.467], [8.829, 1.168, 10.807], [7.664, 12.056, 10.423], [5.505, 13.077, 5.787], [8.396, 1.974, 3.112], [10.256, 13.446, 1.462], [6.453, 9.25, 7.323], [11.341, 7.915, 6.927], [10.383, 12.068, 10.71], [2.178, 7.773, 1.64], [14.093, 5.06, 13.96], [5.435, 4.811, 11.58], [13.231, 10.069, 2.231], [0.706, 0.849, 12.882], [8.273, 13.519, 7.704]], "Te": [[0.223, 12.236, 2.032], [2.0, 9.021, 9.475], [7.565, 1.634, 7.156], [9.601, 13.171, 5.355], [10.786, 1.687, 2.24], [4.231, 13.023, 8.164], [4.809, 2.142, 3.951], [6.086, 10.623, 4.961], [12.852, 2.33, 10.617], [2.533, 0.4, 0.375], [3.007, 12.532, 11.549], [9.872, 8.293, 10.571], [14.296, 1.46, 3.873], [12.102, 1.996, 6.529], [10.666, 7.587, 4.179], [6.782, 3.207, 1.313], [12.321, 11.301, 8.76], [7.741, 6.695, 6.836], [10.798, 10.581, 1.396], [2.61, 7.102, 13.078], [13.474, 2.351, 14.379], [7.636, 13.014, 1.987], [10.448, 5.403, 7.591], [3.548, 13.439, 3.873], [11.905, 5.38, 1.407], [14.066, 6.736, 7.244], [7.309, 10.777, 12.769], [4.678, 3.189, 9.673], [12.391, 5.351, 11.86], [0.237, 13.365, 6.76], [13.468, 13.258, 12.505], [5.709, 7.153, 10.351], [10.444, 14.359, 9.2], [2.16, 4.406, 1.935], [3.867, 11.003, 0.228], [9.067, 9.935, 7.493], [12.896, 10.108, 4.875], [8.528, 3.63, 9.988], [2.192, 10.358, 6.427], [12.598, 9.828, 12.404]]}}, "run_times": ["melt and quench on a learned NEP in LAMMPS, and an anneal on PET-MAD-S 1.6, 6 runs (97 to 103 atoms): 730 to 1,059 s each on 4 vCPUs (AMD EPYC, Intel Xeon).", "r²SCAN+rVV10 relaxation in VASP, 6 runs (97 to 103 atoms): 536 to 1,422 s each on 16 vCPUs (AMD EPYC, Intel Xeon).", "r²SCAN response to a field in VASP, 3 runs (97 to 103 atoms): 2,798 to 3,577 s each on 16 vCPUs (AMD EPYC).", "r²SCAN+rVV10 force constants in VASP, 3 runs (97 to 103 atoms): 661 to 950 s each on 16 vCPUs (AMD EPYC, Intel Xeon).", "r²SCAN+rVV10 elastic constants in VASP, 6 runs (97 to 103 atoms): 694 to 1,572 s each on 16 vCPUs (AMD EPYC).", "HSE06 levels in VASP, 4 runs (97 to 103 atoms): 201 to 470 s each on 16 vCPUs (AMD EPYC, Intel Xeon).", "r²SCAN optical spectrum in VASP, 4 runs (97 to 103 atoms): 552 to 908 s each on 16 vCPUs (AMD EPYC, Intel Xeon).", "r²SCAN response to a field in VASP, with no result: 105 s on 16 vCPUs (AMD EPYC)."]}